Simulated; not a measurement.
{"material": "amorphous B₄₅Si₃₂Zr₂₃ oxynitride with 20% N", "nominal_atomic_percent": {"B": 17.22, "N": 12.35, "O": 49.39, "Si": 12.24, "Zr": 8.8}, "how_its_cells_were_made": "The learned potential PET-MAD-S 1.6 cooled 6 melts of about 101 atoms (starting temperature 4000 to 4300 K) at 110 to 120 K/ps, with its pressure corrected to DFT's, to 45% of their starting temperature, and then to 300 K in a few ps. VASP, in r²SCAN+rVV10 without spin, then relaxed each glass's atoms and volume at 0 K. Springs kept the hot anions from pairing. So fast a quench leaves more disorder than a real glass has, and the composition may really crystallise or unmix.", "cell": "Number 2 of 6. One cell's values scatter about the glass's.", "atoms_in_the_cell": {"B": 18, "N": 12, "O": 49, "Si": 12, "Zr": 8}, "structure": {"method": "A learned potential's quench, last relaxed in r²SCAN+rVV10 by our DFT code.", "cubic_cell_side_angstrom": 10.718, "positions_angstrom": {"B": [[4.15, 5.38, 5.92], [4.59, 7.6, 6.25], [7.05, 1.45, 0.6], [1.0, 6.85, 0.24], [8.02, 6.48, 10.66], [7.59, 2.1, 5.25], [1.38, 4.38, 0.61], [10.46, 3.08, 2.07], [7.75, 10.0, 10.4], [3.47, 0.79, 10.09], [5.04, 2.53, 1.41], [8.17, 1.47, 9.06], [1.05, 9.17, 1.1], [3.9, 0.24, 7.65], [6.75, 1.99, 2.93], [8.45, 8.14, 1.61], [1.79, 4.25, 9.04], [8.98, 6.71, 4.59]], "N": [[8.22, 9.31, 0.79], [1.25, 8.42, 6.82], [0.55, 7.84, 1.14], [8.43, 6.71, 1.32], [2.95, 6.17, 5.73], [10.14, 7.53, 4.84], [1.04, 3.21, 1.38], [5.23, 6.26, 6.19], [4.36, 8.28, 4.98], [7.74, 7.04, 5.17], [7.98, 0.81, 10.4], [5.46, 2.5, 2.77]], "O": [[4.23, 7.92, 7.59], [9.51, 7.37, 7.53], [2.5, 4.7, 7.95], [7.58, 2.41, 3.91], [2.41, 1.06, 2.51], [9.45, 4.03, 1.79], [7.22, 6.27, 7.71], [0.29, 10.26, 1.44], [8.77, 2.15, 5.88], [4.34, 0.12, 0.23], [2.3, 4.35, 10.3], [2.22, 7.55, 3.42], [6.45, 1.56, 5.76], [1.94, 2.18, 4.82], [6.44, 9.78, 4.03], [1.56, 10.4, 4.68], [8.87, 8.6, 2.85], [2.79, 10.6, 6.99], [2.28, 1.3, 10.55], [7.36, 1.17, 1.95], [0.26, 3.08, 6.54], [1.51, 6.93, 9.69], [5.98, 2.26, 0.37], [1.13, 5.0, 3.95], [5.12, 10.57, 7.19], [2.35, 9.36, 0.77], [9.34, 10.67, 4.22], [7.04, 9.43, 9.35], [4.35, 5.86, 3.41], [6.95, 4.82, 2.51], [4.54, 8.31, 10.57], [9.12, 4.6, 7.62], [10.21, 1.99, 2.88], [6.74, 6.65, 10.28], [9.24, 5.72, 3.64], [0.67, 5.91, 6.75], [4.46, 9.23, 2.41], [7.12, 1.36, 8.22], [8.98, 6.1, 9.77], [3.76, 2.87, 1.13], [0.14, 0.22, 6.63], [3.8, 0.97, 8.79], [4.06, 4.07, 5.52], [0.86, 5.6, 0.96], [9.29, 2.17, 8.73], [4.08, 0.28, 4.36], [0.51, 3.78, 8.99], [6.91, 4.47, 5.43], [7.58, 9.99, 6.6]], "Si": [[4.84, 9.6, 3.97], [3.93, 9.4, 0.9], [8.78, 6.07, 8.17], [2.59, 0.85, 4.1], [10.1, 3.33, 7.91], [6.87, 5.94, 6.1], [1.43, 10.02, 6.33], [3.46, 6.96, 4.24], [6.6, 0.49, 6.98], [10.71, 7.37, 6.41], [8.46, 5.25, 2.27], [2.33, 2.08, 1.26]], "Zr": [[9.26, 10.67, 2.15], [8.11, 9.14, 4.89], [10.49, 1.47, 5.11], [5.59, 4.32, 3.87], [1.8, 4.3, 5.62], [5.81, 7.94, 9.17], [2.29, 6.85, 7.82], [0.49, 6.74, 3.02]]}}, "density": {"method": "The volume that VASP's r²SCAN+rVV10 gave after the learned potential's quench.", "known_error": "It was 4% from the measured density (root mean square) in 45 oxide glasses and dense films.", "g_per_cm3": 2.99}, "thermal_conductivity": {"method": "Calculated by the harmonic theory of Allen and Feldman, in r²SCAN+rVV10 without spin, by our plane-wave PAW DFT code. That relaxed the cell's atoms again at its volume, to 0.003 eV/Å, and found its force constants by perturbation theory, at 500 eV and Γ. They were interpolated to 4×4×4 wavevectors, with the long-ranged forces of the Born charges. A mode's diffusivity sums its couplings to the others by the heat flux, and we gave that sum's delta function a Gaussian's standard deviation of 1.7 meV, which is four spacings of the lower half of the modes. The modes have Bose–Einstein statistics, and the structure is frozen at every temperature. Anharmonicity, the long free paths of sound waves, any electrons' heat and a film's interfaces are left out.", "known_error": "It usually reads low, and it failed its check on films. For about 55 bulk oxide glasses at room temperature, it gave a median 0.8 of the measured value, and 0.65 to 1.1 for eight in ten. About a quarter of those were measured as diffusivities, which we multiplied by our own heat capacities. For 19 oxide and nitride films the median was 0.8 too, but that range was 0.5 to 1.6, and it predicted the changes between one laboratory's films no better than assuming none. In–Zn and In–Ga–Zn oxides read 0.45 to 0.75, and no oxide of Hf or Zr could be checked. Other temperatures are nearly unchecked, and the cold values can be much lower still, as Si₃N₄'s was at 100 K.", "at_300_k_w_per_m_k": 0.722, "along_x_y_and_z_at_300_k_w_per_m_k": [0.765, 0.643, 0.758], "by_temperature_w_per_m_k": {"100 K": 0.362, "150 K": 0.496, "200 K": 0.592, "250 K": 0.665, "300 K": 0.722, "400 K": 0.806, "500 K": 0.862, "600 K": 0.902}}, "dielectric_response": {"method": "Perturbation theory in r²SCAN+rVV10 by our DFT code, on a shifted 2×2×2 mesh, with the ions' part from the harmonic modes at Γ. One soft mode can dominate that part in a cell.", "known_error": "These weren't themselves checked against measurements. In 356 oxide cells both constants were a median 2% above those of a method in VASP, whose static constant erred by about 25% against measured oxides. That one was 1.6 to 1.8 times too high for five of nine films with much La or Zr, and only 0.4 to 0.6 of the four highest measured constants, those of Nb₂O₅, SrTa₂O₆, LaLuO₃ and a bismuth borate.", "electronic_dielectric_constant": 3.04, "static_dielectric_constant": 7.41, "mean_born_charges_e": {"B": 2.26, "N": -2.16, "O": -1.88, "Si": 3.46, "Zr": 4.5}}, "run_times": ["r²SCAN+rVV10 relaxation, perturbation theory with a field and Allen–Feldman sums in our DFT code (99 atoms): 369 s on 16 vCPUs (AMD EPYC)."]}